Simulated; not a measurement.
{"formula": "LiGaO2", "space_group": "Pna2_1", "property": "relaxed structure and ground state", "method": {"name": "vdW-DF3-opt2", "program": "VASP 6.6.1", "in_general": "The crystal is relaxed with density functional theory in VASP, a plane-wave PAW code, using vdW-DF3-opt2, a nonlocal van der Waals functional, with spin. DFT starts from a learned potential's guess (PET-MAD or PET-OMat) where that lies near the starting structure, and from the starting structure too where the guess goes far. A few collinear magnetic orders are tried wherever a moment survives, and the relaxation keeps the starting symmetry unless such an order lowers it. All this is at 0 K, for perfectly ordered crystals, without zero-point energy, spin–orbit coupling or a Hubbard U. VASP gives the energies, forces and stresses, and our own optimiser moves the atoms and the cell, with the stress corrected for the finite cutoff."}, "values": {"volume_Å3_per_atom": 10.88, "density_g_per_cm3": 4.15, "formation_energy_eV_per_atom": -2.163, "band_gap_eV": 3.23, "least_direct_gap_eV": 3.23, "magnetic_order": "none"}, "structure": {"cell": {"a": 5.42, "b": 6.371, "c": 5.041}, "sites": [["Li", "4a", 0.0821, 0.1244, 0], ["Ga", "4a", 0.0833, 0.626, -0.0038], ["O", "4a", 0.0714, 0.6148, 0.6252], ["O", "4a", 0.0896, 0.1357, 0.608]], "relaxed_in": "vdW-DF3-opt2", "starting_structure": "a measured one from the Crystallography Open Database", "before_relaxation": {"space_group": "Pna2_1", "cell": {"a": 5.395, "b": 6.367, "c": 5.005}, "sites": [["Li", "4a", 0.082, 0.128, 0], ["Ga", "4a", 0.0823, 0.6263, 0.01], ["O", "4a", 0.0682, 0.6117, 0.6405], ["O", "4a", 0.0931, 0.1376, 0.6163]]}}, "measured": ["Measured at an unlisted temperature: a = 5.395 Å, b = 6.367 Å and c = 5.005 Å (Inorganic Materials (USSR) 37, 281, 2001; COD 1526802). The relaxed volume is 1.2% larger. In the measured cell, the relaxed fractional coordinates put every atom within 0.06 Å of its measured place."], "notes_on_the_results": {"notes": ["Relaxed LiGaO₂: space group Pna2_1, 16 atoms in the primitive cell, 10.88 Å³ per atom, 4.15 g/cm³", "Neighbours: Li has 4 O (1 at 1.96 and 3 at 1.98 Å) [LiO₄ tetrahedron, angles 107 to 115°]. Ga has 4 O (1 at 1.86 and 3 at 1.87 Å) [GaO₄ tetrahedron]. O1 has 2 Ga at 1.87 Å and 2 Li at 1.96 and 1.98 Å. O2 has 2 Ga at 1.86 and 1.87 Å and 2 Li at 1.98 Å. The shortest Li–Ga distance is 3.09 Å, Li–Li 3.11 Å and Ga–Ga 3.12 Å.", "Formation energy: −2.163 eV per atom, from bcc Li (space group Im-3m), α-Ga (space group Cmce) and O₂ molecules.", "Magnetism: no moments survive from a start with parallel spins.", "Band gap (vdW-DF3-opt2): 3.23 eV, direct, at Γ."]}, "run_times": {"this_calculation": ["VASP, vdW-DF3-opt2 single point, 2 runs (16 atoms): 39 s (36 k-points, spin-polarised, light settings) and 55 s (120 k-points) on 32 vCPUs (AMD EPYC).", "The learned potential PET-OMat, finite-difference Hessian to precondition DFT's relaxation (16 atoms): 9 s on 4 vCPUs (AMD EPYC).", "VASP, vdW-DF3-opt2 relaxation (16 atoms, 36 k-points, 3 steps): 73 s on 32 vCPUs (AMD EPYC).", "VASP, vdW-DF3-opt2 single point with band energies (16 atoms, 54 k-points, bands at 97 k-points): 1.7 min on 32 vCPUs (Intel Xeon).", "Together these used 2.4 vCPU-hours."]}}